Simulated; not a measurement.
{"formula": "RbLiPuBr5", "space_group": "C2/c", "property": "refractive index and optical absorption", "method": {"name": "r²SCAN+rVV10 by independent particles, moved to HSE06's gap, without excitons, local fields, phonons or spin–orbit coupling", "program": "dft", "known_error": "We have no test on magnets, and in our tests on 54 other crystals with direct gaps over 1.2 eV, it missed the refractive index measured below the gap by 3% on average."}, "notes": ["Spin–orbit coupling, which is left out, splits a partly filled f shell, and may change the gap and this spectrum markedly.", "The onsets share the error of HSE06's gap. We have no test on such magnets, and in our tests on four magnetic dioxides of actinides HSE06 missed the measured gap by 0.3 eV on average.", "Coordinates of k are in the reciprocal axes of the conventional cell.", "The remaining notes are on the crystal's structure and ground state.", "A partly filled 5f shell has several states in r²SCAN, and a calculation can end in one that is up to 0.1 eV per atom above the lowest, with another gap and another ranking of the magnetic orders.", "r²SCAN puts the filled 5f levels of plutonium too high and the empty ones too low, so the real gap may be much wider than r²SCAN's, as it was by 1.5 to 2 eV in our tests of three dioxides.", "With spin–orbit coupling a gap in r²SCAN+rVV10 is usually too narrow, so it needn't be nearer the real one than the gap without.", "r²SCAN+rVV10 can choose the wrong magnetic order, or give one to a crystal that really has none."], "caution": "Some of these results are doubtful; see the notes after them.", "values": {"refractive_index_at_long_wavelengths": 1.69, "electronic_permittivity": 2.85, "refractive_index_at_589_nm": 1.71, "refractive_index_at_589_nm_by_polarisation": {"nearly perpendicular to the ab plane": 1.71, "at 7° from a": 1.71, "along b": 1.72}, "birefringence_at_long_wavelengths": 0.014, "birefringence_at_589_nm": 0.012, "abbe_number": 36, "onset_of_direct_absorption_at_1_per_μm_eV": 3.64, "onset_above_band_gap_eV": 0.31, "onset_of_direct_absorption_at_10_per_μm_eV": 5.95, "direct_absorption_at_589_nm_per_μm": 0, "efficiency_of_an_ideal_solar_cell_0.5_μm_thick_by_direct_absorption_percent": 0.9}, "structure": {"cell": {"a": 9.132, "b": 12.675, "c": 10.365, "beta": 110.81}, "sites": [["Rb", "4e", 0, 0.3627, 0.25], ["Li", "4e", 0, 0.6886, 0.25], ["Pu", "4a", 0, 0, 0], ["Br", "4e", 0, 0.0973, 0.25], ["Br", "8f", 0.1197, 0.2014, 0.6139], ["Br", "8f", 0.1866, 0.426, 0.9458]], "relaxed_in": "r²SCAN+rVV10", "starting_structure": "a calculated one from the Alexandria database"}, "ground_state": {"method": "r²SCAN+rVV10", "program": "dft", "energy_above_hull_meV_per_atom": 57, "magnetic_order": "ferromagnetic", "kind_of_order_is_decided_in_this_method": false}, "notes_on_the_results": {"notes": ["Every transition is moved up by 2.32 eV, which makes the least direct gap 3.35 eV, as in HSE06. The band gap in HSE06 is 3.33 eV, and without phonons nothing is absorbed between the two.", "The transition across r²SCAN+rVV10's least direct gap, at the zone-boundary point k = (0, 1, 0), is forbidden or nearly so: its Kane energy 2|p|²/m is under 0.01 eV. The first transition at that point whose mean Kane energy is 1 eV or more lies 3.00 eV higher.", "Some polarisation reaches 1 per μm at 3.41 eV, and at 3.71 eV all of them do, a spread of 0.30 eV. The first polarisation lies at 4° from c and the last perpendicular to the bc plane, 85° apart. In between, the strongest absorption falls back to 0.11 per μm, at 3.58 eV.", "Up to 10 eV, the mean ε₂, smoothed by 0.1 eV, has peaks of 0.20 at 3.7 eV, 0.21 at 4.1 eV, 1.2 at 6.3 eV and 3.2 at 9.0 eV.", "The shift exceeds the gap that it corrects, so the strength of the absorption near the edge is uncertain. Where that absorption is strong, the index is uncertain too, even at long wavelengths. In a magnet one shift for all transitions is crude, and those within an ion's own shell, which colour many such crystals, are missing. With Pu, spin–orbit coupling could lower the edge by anything from almost nothing to about 1.2 eV, and no value from this spectrum is corrected for that. If p, d or f levels of Pu form a band edge, spin–orbit coupling mixes them, which can brighten a weak or forbidden transition, though not one that parity forbids, and can shrink the spread between polarisations. r²SCAN+rVV10 misplaces the f levels of Pu, so the transitions from or to them are unreliable.", "The remaining notes are on the crystal's structure and ground state.", "The ground state's moments on plutonium are the spins alone, without the orbital moments that spin–orbit coupling brings. The real moments on plutonium, and their order, may be quite different, or they may vanish.", "The magnetic order is undecided, since the lowest states are too close to rank with confidence."]}, "run_times": {"this_property": ["HSE06 single point with band energies, 2 runs (16 atoms, 18 k-points, bands at 4 k-points, spin-polarised): 7.6 to 12 min each on 32 vCPUs (Intel Xeon).", "PBEsol+U single point, 2 runs (16 atoms, 9 k-points, spin-polarised): 28 s to 4.0 min each on 4 vCPUs (Intel Xeon).", "PBEsol+U search for the lowest filling of the orbitals (16 atoms, 9 k-points, spin-polarised, light settings): 2.5 min on 4 vCPUs (Intel Xeon).", "r²SCAN+rVV10 single point with independent-particle optics, 2 runs (16 atoms, 96 k-points, spin-polarised): 3.7 min (1 k-point for the optics, 51 empty bands) and 23 min (120 empty bands, k·p interpolation between the k-points) on 16 vCPUs (Intel Xeon).", "Together these used 18 vCPU-hours."]}}